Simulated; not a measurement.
{"formula": "Sr3Cu2Cd2As4", "space_group": "P-3m1", "property": "electric field gradients and quadrupole couplings", "method": {"name": "r²SCAN", "program": "dft", "known_error": "In our tests on 74 crystals, 83 quadrupole couplings of various elements lay typically 10% from the measured ones, and within 25% four times in five, though small ones can be far off."}, "notes": ["The gradients are for atoms at rest. Vzz is the tensor's principal value of largest size. A coupling is the size of eQVzz/h, for the isotope's tabulated quadrupole moment Q (Stone, IAEA, INDC(NDS)-0833, 2021). A site's number counts its element's sites in the structure's order."], "structure": {"cell": {"a": 4.347, "c": 16.021}, "sites": [["Sr", "1a", 0, 0, 0], ["Sr", "2c", 0, 0, 0.2631], ["Cu", "2d", "1/3", "2/3", 0.1326], ["Cd", "2d", "1/3", "2/3", 0.5609], ["As", "2d", "1/3", "2/3", 0.3819], ["As", "2d", "1/3", "2/3", 0.8684]], "relaxed_in": "r²SCAN", "starting_structure": "a calculated one, made by putting other elements into a structure from the Materials Project or the Crystallography Open Database and relaxing it with the learned potential PET-OMat"}, "values": {"sites": {"Sr1": {"Vzz_1e21_V_per_m2": -1.1, "asymmetry": 0.0, "isotope": "87Sr", "quadrupole_coupling_size_MHz": 8.1, "highest_NQR_line_MHz": 1.35}, "Sr2": {"Vzz_1e21_V_per_m2": -0.78, "asymmetry": 0.0, "isotope": "87Sr", "quadrupole_coupling_size_MHz": 5.77, "highest_NQR_line_MHz": 0.961}, "Cu": {"Vzz_1e21_V_per_m2": 9.05, "asymmetry": 0.0, "Vzz_axis": "along c", "isotope": "63Cu", "quadrupole_coupling_size_MHz": 48.1, "highest_NQR_line_MHz": 24.1}, "Cd": {"Vzz_1e21_V_per_m2": 4.36, "asymmetry": 0.0}, "As1": {"Vzz_1e21_V_per_m2": 2.93, "asymmetry": 0.0, "isotope": "75As", "quadrupole_coupling_size_MHz": 22.1, "highest_NQR_line_MHz": 11.0}, "As2": {"Vzz_1e21_V_per_m2": -7.43, "asymmetry": 0.0, "isotope": "75As", "quadrupole_coupling_size_MHz": 55.9, "highest_NQR_line_MHz": 27.9}}}, "ground_state": {"method": "r²SCAN", "program": "dft", "energy_above_hull_meV_per_atom": 13, "magnetic_order": "none"}, "notes_on_the_results": {"notes": ["By Löwdin's projections, Cu's d orbitals hold 9.78 electrons, and dxy + dx²−y² − (dxz + dyz)/2 − dz² is −0.02, with z along the axis of Vzz. These counts move charge from anions to cations, so they compare only between sites with like neighbours, and to about 0.03 electron. A positive imbalance makes Vzz more positive, but uneven p orbitals, which aren't counted, often outweigh it.", "The remaining notes are on the crystal's structure and ground state.", "At its size, the gap in r²SCAN is typically 20 to 40% too narrow, by our tests, and can be under half the real one."]}, "run_times": {"this_property": ["r²SCAN single point with electric field gradients (11 atoms, 225 k-points): 37 s on 4 vCPUs (Intel Xeon).", "r²SCAN single point (11 atoms, 225 k-points): 43 s on 4 vCPUs (Intel Xeon).", "Together these used 5.3 vCPU-minutes."]}}